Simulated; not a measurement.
{"formula": "SrSiO3", "space_group": "C2/c", "property": "orbital make-up of the electronic states", "method": {"name": "r²SCAN, with Löwdin's projections of the states", "program": "our DFT code", "known_error": "In our tests on 61 crystals, our DFT code and VASP agreed within 0.05 eV on a centre and 1 point on a share nine times in ten, but another choice of orbitals often changes a share by 10 to 60% of itself, and typically moves a centre by 0.1 eV, or by 0.3 for an early metal's d and 0.7 for a metal's p."}, "notes": ["Our DFT code projects the states on free atoms' orbitals, made orthogonal by Löwdin's method, and our own script averages over energy, so counts and shares are approximate.", "A shell's centre is the mean energy of the middle 80% of its filled states, over all its element's atoms, and its marks are the means around their 10% and 90% points. Its count includes its share of the bonds, so a formally empty shell has one too.", "What a shell has below the lowest energy that is counted, as in the 2s bands of N, O and F, is left out, so its count can be short.", "Energies are from the valence-band top, and states are counted down to −12 eV. A shell may have gaps between its marks, so its centre is a mean and needn't be a level. Weight in a distant band can pull a mark far out, and the centre too.", "The shares of the highest filled and the lowest empty state are means over any states that are degenerate with them. Those within 0.3 eV can differ, since a flatter band nearby can outweigh that state.", "The empty d shell of Sr is projected on for the shares, and not for the counts.", "The d shell of Sr is wide enough to take in part of the neighbours' states, so its weight in the filled states can be too high.", "The remaining notes are on the crystal's structure and ground state.", "The gap in r²SCAN is typically 20 to 30% too narrow, by our tests."], "caution": "Some of these results are doubtful; see the notes after them.", "structure": {"cell": {"a": 12.347, "b": 7.153, "c": 10.89, "beta": 111.61}, "sites": [["Sr", "4c", 0.25, 0.25, 0], ["Sr", "8f", 0.0868, 0.2404, 0.4991], ["Si", "4e", 0, 0.8315, 0.25], ["Si", "8f", 0.1239, 0.4579, 0.2462], ["O", "4e", 0, 0.3686, 0.25], ["O", "8f", 0.0472, 0.0655, 0.8893], ["O", "8f", 0.1067, 0.3105, 0.7482], ["O", "8f", 0.127, 0.4079, 0.1049], ["O", "8f", 0.2224, 0.4058, 0.3846]], "relaxed_in": "r²SCAN", "starting_structure": "a measured one from the Crystallography Open Database"}, "values": {"filled_shells": {"Si 3p": {"electrons_per_atom": 0.9, "centre_eV": -3.73, "lower_mark_eV": -6.7, "upper_mark_eV": -1.2}, "O 2p": {"electrons_per_atom": 5.2, "centre_eV": -2.01, "lower_mark_eV": -5.4, "upper_mark_eV": -0.4}}, "shares_within_0.3_eV_of_the_valence_band_top_percent": {"O 2p": 96, "Sr 4d": 2, "the rest": 2}, "shares_within_0.3_eV_of_the_conduction_band_bottom_percent": {"O 2p": 3, "Si 3p": 1, "Sr 4d": 1, "the rest": 95}, "shares_of_the_highest_filled_state_percent": {"O 2p": 98, "Sr 4d": 1, "the rest": 1}, "shares_of_the_lowest_empty_state_percent": {"Si 3p": 1, "O 2p": 1, "Sr 4d": 1, "the rest": 97}}, "ground_state": {"method": "r²SCAN", "program": "our DFT code", "energy_above_hull_meV_per_atom": 0, "magnetic_order": "none"}, "notes_on_the_results": {"notes": ["The rest of the states lies in shells that aren't named, such as most elements' outer s, or in no orbital, as between the atoms. At the conduction-band bottom it is so large that the named shells are a poor description. Most metals' empty p shells aren't projected on, so their neighbours' counts and shares take in part of that weight."]}, "run_times": {"this_property": ["Our DFT code, r²SCAN single point with density of states, 2 runs (30 atoms, 48 k-points, 486-point k-mesh for the density of states): 32 to 54 s each on 16 vCPUs (AMD EPYC).", "Of these, the runs added for the analysis of the shells used 8.5 vCPU-minutes.", "Of these, the runs added for the analysis of the band edges used 14 vCPU-minutes."]}}